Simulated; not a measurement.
{"formula": "Mg2Ti4O9", "space_group": "P-3c1", "property": "a calculation that gave no result", "of": {"calculation": "a fit to the energies of spin orders", "settings": {"transition": "Curie"}}, "method": {"name": "a fit to the energies of spin orders, for the crystal as relaxed in r²SCAN+U (U = 1.4 eV on Ti)", "program": "The DFT code for the ground state"}, "notes": ["The remaining notes are on the crystal's structure and ground state.", "r²SCAN+U can choose the wrong magnetic order, or give one to a crystal that really has none.", "A U can give moments to a compound with one d electron that really has none, as it does the metal SrVO₃, and VO₂, whose ions really pair."], "caution": "Some of these results are doubtful; see the notes after them.", "structure": {"cell": {"a": 5.116, "c": 13.633}, "sites": [["Mg", "4c", 0, 0, 0.1476], ["Ti", "4d", "1/3", "2/3", 0.016], ["Ti", "4d", "1/3", "2/3", 0.3143], ["O", "6f", 0.3173, 0, 0.25], ["O", "12g", 0.0198, 0.3667, 0.9184]], "relaxed_in": "r²SCAN+U (U = 1.4 eV on Ti)", "starting_structure": "a calculated one from the Alexandria database"}, "ground_state": {"method": "r²SCAN+U", "program": "dft", "energy_above_hull_meV_per_atom": 25, "magnetic_order": "ferromagnetic"}, "notes_on_the_results": {"notes": ["Those differ slightly, which adds to the error of any difference between the runs, and can by itself fail a check.", "The calculation in r²SCAN+U (U = 1.4 eV on Ti) gave no ordering temperature. The couplings were to be fitted to the energies of collinear orders. 12 runs were made, in cells of up to 60 atoms, of which 6 are left out, for moments that changed their sizes or directions. The k-meshes have 36 to 72 points. That leaves too few to fix the couplings, so there are no values. Spins that turn over or change size with their order don't follow a Heisenberg model."]}, "run_times": {"this_calculation": ["r²SCAN+U single point, 2 runs (30 atoms, 72 k-points, spin-polarised): 28 to 33 s each on 16 vCPUs (AMD EPYC).", "r²SCAN+U single point, 10 runs (spin-polarised): from 11 s (30 atoms, 72 k-points) to 93 s (60 atoms, 36 k-points) on 16 vCPUs (AMD EPYC), summing to 5.3 min.", "Together these used 1.7 vCPU-hours."]}}